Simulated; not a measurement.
{"formula": "Bi2CoO6", "space_group": "Pnnm", "property": "band gap", "method": {"name": "HSE06, without phonons or spin–orbit coupling, but for the values that name the coupling", "program": "dft", "known_error": "In our tests HSE06 closed several narrow gaps, of up to 0.3 eV, and an optical one of 0.75 eV. A zero can also be false where the real crystal has a lower symmetry."}, "notes": ["No moments were allowed, so a gap that needs them would be missed.", "The calculation keeps the crystal's symmetry, so it could miss a gap that needs orbitals or charges to order, or atoms to pair."], "caution": "The crystal's structure or ground state is in some doubt; see the notes after the results.", "values": {"band_gap_eV": 0.0, "band_gap_with_spin_orbit_eV": 0.0}, "structure": {"cell": {"a": 5.285, "b": 5.337, "c": 8.555}, "sites": [["Bi", "4e", 0, 0, 0.1994], ["Co", "2c", 0, 0.5, 0], ["O", "4g", 0.1801, 0.1958, 0], ["O", "8h", 0.2028, 0.6507, 0.158]], "relaxed_in": "r²SCAN+U (U = 2.3 eV on Co)", "starting_structure": "a calculated one from the Alexandria database"}, "ground_state": {"method": "r²SCAN+U", "program": "dft", "energy_above_hull_meV_per_atom": 79, "band_gap_eV": 0.0, "band_gap_with_spin_orbit_eV": 0.0, "magnetic_order": "none"}, "notes_on_the_results": {"notes": ["When HSE06 is made self-consistent with spin–orbit coupling, there is still no gap.", "The remaining notes are on the crystal's structure and ground state.", "Another structure of this formula, one from the Materials Project in space group P321, lies 35 meV per atom below the crystal.", "The crystal comes out as a metal with its U, which suits insulators: a U favours moments, and an order of charges or orbitals that would open a gap can be missed."]}, "run_times": {"this_property": ["HSE06 single point with band energies, 2 runs (18 atoms, 64 k-points, bands at 5 k-points): 33 to 58 s each on 16 vCPUs.", "HSE06 single point (18 atoms, 64 k-points): 52 s on 16 vCPUs (Intel Xeon).", "r²SCAN single point (18 atoms, 36 k-points): 7 s on 4 vCPUs (AMD EPYC).", "r²SCAN single point (18 atoms, 392 k-points): 11 s on 16 vCPUs (AMD EPYC).", "r²SCAN single point with band energies (18 atoms, 192 k-points, bands at 195 k-points): 32 s on 16 vCPUs (Intel Xeon).", "r²SCAN+SOC single point with band energies (18 atoms, 120 k-points, with a search for the band edges over many further k-points): 28 s on 16 vCPUs (AMD EPYC).", "HSE06+SOC single point (18 atoms, 64 k-points): 4.8 min on 16 vCPUs (AMD EPYC).", "Together these used 2.2 vCPU-hours.", "Of these, the runs added for a hybrid functional (methods run: HSE06) used 8.8 vCPU-minutes.", "Of these, the runs added for HSE06 with spin–orbit coupling (methods run: HSE06, r²SCAN, r²SCAN+SOC, HSE06+SOC) used 2.1 vCPU-hours.", "A calculation may also rest on runs that weren't added for it."]}}